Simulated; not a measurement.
{"formula": "Li4Y3AsS8", "space_group": "R-3m", "property": "refractive index and optical absorption", "method": {"name": "r²SCAN by independent particles, moved to HSE06's gap, without excitons, local fields, phonons or spin–orbit coupling", "program": "dft", "known_error": "In our tests on 54 crystals with direct gaps over 1.2 eV, it missed the refractive index measured below the gap by 3% on average, while Abbe numbers were about a quarter too high, and absorption near the edge was often only half the measured."}, "notes": ["The onsets share the error of HSE06's gap. In our tests on 150 semiconductors to which it gave 1 to 4 eV, HSE06 missed the measured gap by 0.3 eV on average, and was up to about 1 eV too narrow in ionic ones.", "Coordinates of k are in the reciprocal axes of the conventional cell.", "The remaining notes are on the crystal's structure and ground state.", "The gap in r²SCAN is typically 20 to 30% too narrow, by our tests."], "values": {"refractive_index_at_long_wavelengths": 2.6, "electronic_permittivity": 6.74, "refractive_index_at_589_nm": 2.83, "refractive_index_at_589_nm_by_polarisation": {"across c": 2.9, "along c": 2.68}, "birefringence_at_long_wavelengths": 0.152, "birefringence_at_589_nm": 0.221, "abbe_number": 8.2, "onset_of_direct_absorption_at_1_per_μm_eV": 3.15, "onset_above_band_gap_eV": 0.52, "onset_of_direct_absorption_at_10_per_μm_eV": 3.21, "direct_absorption_at_589_nm_per_μm": 0, "efficiency_of_an_ideal_solar_cell_0.5_μm_thick_by_direct_absorption_percent": 2.5}, "structure": {"cell": {"a": 7.716, "c": 18.445}, "sites": [["Li", "3a", 0, 0, 0], ["Li", "9e", 0.5, 0, 0], ["Y", "9d", 0.5, 0, 0.5], ["As", "3b", 0, 0, 0.5], ["S", "6c", 0, 0, 0.2504], ["S", "18h", 0.1604, 0.8396, 0.582]], "relaxed_in": "r²SCAN", "starting_structure": "a calculated one from the Alexandria database"}, "ground_state": {"method": "r²SCAN", "program": "dft", "energy_above_hull_meV_per_atom": 39, "magnetic_order": "none"}, "notes_on_the_results": {"notes": ["Every transition is moved up by 0.46 eV, which makes the least direct gap 3.15 eV, as in HSE06. The band gap in HSE06 is 2.62 eV, and without phonons nothing is absorbed between the two. The calculated cell is nearly 4 copies of a smaller one, whose bands it folds together, so the least direct gap here may be an indirect gap of that smaller cell.", "The transition across r²SCAN's least direct gap, at the zone-boundary point k = (0.5, 0, 0.5) in this cell's folded zone, is allowed: its Kane energy 2|p|²/m is 1.78 eV, as a mean over polarisations (2.4 across c and 0.45 along c).", "The polarisations' onsets lie close together: their spread, from where one reaches 1 per μm to where all do, is 0.04 eV.", "Up to 10 eV, the mean ε₂, smoothed by 0.1 eV, has peaks of 7.6 at 3.4 eV, 13 at 4.4 eV and 8.3 at 7.0 eV.", "Sunlight (AM1.5G) offers 4.8 mA/cm² above the band gap of 2.62 eV, of which a film 500 nm thick on a mirror, with no reflection at its front, absorbs 1.2 by direct transitions. With only the radiative loss of a perfect absorber with that gap, a film's efficiency would be 2.5%."]}, "run_times": {"this_property": ["HSE06 single point with band energies (16 atoms, 3×3×3 k-mesh, bands at 4 k-points): 14 s on 16 vCPUs (AMD EPYC).", "r²SCAN single point with independent-particle optics (16 atoms, 4×4×4 k-mesh, 131 bands, k·p interpolation between the k-points): 75 s on 4 vCPUs (Intel Xeon).", "r²SCAN single point with independent-particle optics (16 atoms, 4×4×4 k-mesh, 1 k-point for the optics, 45 empty bands): 23 s on 4 vCPUs (Intel Xeon).", "Together these used 10 vCPU-minutes."]}}